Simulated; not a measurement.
{"formula": "TmAu", "space_group": "Pm-3m", "property": "relaxed structure and ground state", "method": {"name": "SCAN", "program": "VASP 6.6.1", "in_general": "The crystal is relaxed with density functional theory in VASP, a plane-wave PAW code, using SCAN, a meta-GGA functional, with spin. DFT starts from a learned potential's guess (PET-MAD or PET-OMat) where that lies near the starting structure, and from the starting structure too where the guess goes far. A few collinear magnetic orders are tried wherever a moment survives, and the relaxation keeps the starting symmetry unless such an order lowers it. All this is at 0 K, for perfectly ordered crystals, without zero-point energy, spin–orbit coupling, a Hubbard U or long-range dispersion forces. VASP gives the energies, forces and stresses, and our own optimiser moves the atoms and the cell, with the stress corrected for the finite cutoff.", "caveats": ["Holding 4f in the core can leave false steps in formation energy against La and Lu, which keep it in the valence. We haven't measured them in SCAN. A frozen 4f shell overstates the lanthanides' contraction. In our r²SCAN tests against measured cells, insulators' volumes were typically 2% too large with Pr or Nd and 1 to 2% too small with Dy to Tm, against 0.5% too large with Y, La or Lu.", "Our PAW files hold the 4f electrons of Tm in the core, as those of a trivalent ion, so its 4f moments and levels are left out unless a method treats that shell by name."]}, "notes": ["Tm is calculated as trivalent, with its 4f electrons held in the core, so their moment and levels are left out.", "Holding 4f in the core can leave false steps in formation energy against La and Lu, which keep it in the valence. We haven't measured them in SCAN. A frozen 4f shell overstates the lanthanides' contraction. In our r²SCAN tests against measured cells, insulators' volumes were typically 2% too large with Pr or Nd and 1 to 2% too small with Dy to Tm, against 0.5% too large with Y, La or Lu."], "structure": {"cell": {"a": 3.488}, "sites": [["Tm", "1a", 0, 0, 0], ["Au", "1b", 0.5, 0.5, 0.5]], "relaxed_in": "SCAN", "starting_structure": "a measured one from the Crystallography Open Database", "before_relaxation": {"space_group": "Pm-3m", "cell": {"a": 3.52}, "sites": [["Tm", "1a", 0, 0, 0], ["Au", "1b", 0.5, 0.5, 0.5]]}}, "values": {"volume_Å3_per_atom": 21.21, "density_g_per_cm3": 14.32, "formation_energy_eV_per_atom": -1.132, "band_gap_eV": 0.0, "magnetic_order_without_4f_moments": "none"}, "measured": ["Measured at an unlisted temperature: a = 3.520 Å (McMasters et al., Journal of the Less Common Metals, 1971; COD 1510316). The relaxed volume is 2.7% smaller."], "notes_on_the_results": {"notes": ["Relaxed TmAu: space group Pm-3m, 2 atoms in the primitive cell, 21.21 Å³ per atom, 14.32 g/cm³", "Neighbours: Tm has 8 Au at 3.02 Å and 6 Tm at 3.49 Å. Au has 8 Tm at 3.02 Å and 6 Au at 3.49 Å.", "Formation energy: −1.132 eV per atom, from hcp Tm (space group P6_3/mmc, with weak ferromagnetic 5d moments in SCAN) and fcc Au (space group Fm-3m).", "Magnetism: no moments. No lower state came from starting with parallel spins. Tm's 4f moment is left out, since its 4f electrons are held in the core.", "Band gap (SCAN): none, so it is a metal. The density of states at the Fermi level, averaged over about 0.1 eV, is 0.44 per eV per atom."]}, "run_times": {"this_calculation": ["VASP, SCAN single point, 3 runs (2 atoms, light settings): from 19 s (5×5×5 k-mesh, spin-polarised) to 38 s (11×11×11 k-mesh, spin-polarised) on 4 vCPUs (Intel Xeon), summing to 79 s.", "The learned potential PET-OMat, finite-difference Hessian to precondition DFT's relaxation, 2 runs (2 atoms): 7 to 12 s each on 4 vCPUs.", "VASP, SCAN relaxation, 2 runs (2 atoms, 3 steps): 67 s (11×11×11 k-mesh) and 1.8 min (2,916 k-points) on 4 vCPUs (Intel Xeon).", "VASP, SCAN single point with band energies (2 atoms, 11×11×11 k-mesh, bands at 118 k-points): 50 s on 4 vCPUs (Intel Xeon).", "Together these used 21 vCPU-minutes."]}}